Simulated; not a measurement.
{"formula": "Cu6Sn5", "space_group": "C2/c", "property": "barrier to an atom's migration", "of": {"atom": "Cu", "mechanism": "interstitial", "path": "the easiest that leads in all three directions"}, "method": {"name": "r²SCAN in a supercell, on paths from nudged elastic bands in the learned potential PET-MAD", "program": "The DFT code, with UPET 0.3.1 and ASE 3.30 for the paths"}, "notes": ["The barrier is the least energy, above the lowest form of one isolated interstitial, at which the hops that were found join into one network in three directions. The energy to make the interstitial, its binding to other defects, and zero-point motion are left out.", "The supercell has 66 atoms and repeats every 9.8 Å, with the crystal's lattice held. The interstitial is neutral, since the crystal is a metal.", "The potential's own values, the hops' lengths and the size corrections come from structures that the learned potential PET-MAD relaxed and DFT didn't. The potential was trained on r²SCAN.", "Each energy has its own size correction, for the strain between the defect and its periodic copies, which the potential finds in a cell of 264 atoms.", "The atoms may move in turn, so at the saddle the one that moves farthest needn't be in the bottleneck.", "The limiting hop is that of DFT's path, and needn't be the one that sets the potential's own barrier.", "Fixed settings of the search for hops, unless a run says otherwise: BFGS relaxes the defect's forms to 0.015 eV/Å or for 150 steps, whichever comes first. A band starts with 5 to 9 images between its ends, and has springs of 1 eV/Å² and the improved tangent. FIRE moves it to 0.3 eV/Å or for 25 steps, and then, with its top image climbing and looser limits for the others, to 0.04 eV/Å or for 80 steps. A band that passes a resting place is split there. A top image that hasn't settled is then moved on its own, by BFGS. A hop is given up if its ends relax to other places, if over 0.12 eV/Å is left on its top image, or if an atom jumps over 2.2 Å between images. In a larger cell BFGS relaxes each form and saddle to 0.01 eV/Å or for 110 steps, with a saddle kept from moving along its band. Any band still running 120 minutes into the search is stopped, and so is any relaxation at 180 minutes.", "Fixed settings of DFT's correction of a hop: it takes up to 10 quasi-Newton steps, which start from the potential's force constants and move no atom over 0.2 Å. They end once the next is predicted to change the energy by under 0.02 eV, or 0.06 after the last that is allowed, and that change is added. A saddle whose first forces reach 0.15 eV/Å (rms) is also tested by a step off it, if any step is left.", "The values leave out spin–orbit coupling.", "The remaining notes are on the crystal's structure and ground state.", "r²SCAN puts grey tin, the reference for Sn, about 0.1 eV per atom too far below white tin, the metal (against the real difference in Mehl et al., arXiv:2010.07168). So a metal's formation energy can be about 0.1 eV too high for each Sn atom, as our fit to measured intermetallics also finds, with a wide scatter. That changes its energy above the hull only where elemental Sn is a competing phase."], "caution": "Some of these results are doubtful; see the notes after them.", "structure": {"cell": {"a": 10.985, "b": 7.275, "c": 9.833, "beta": 98.59}, "sites": [["Cu", "4a", 0, 0, 0], ["Cu", "4e", 0, 0.1616, 0.25], ["Cu", "8f", 0.1014, 0.475, 0.2034], ["Cu", "8f", 0.1937, 0.0045, 0.8915], ["Sn", "4e", 0, 0.8012, 0.25], ["Sn", "8f", 0.1081, 0.3373, 0.4707], ["Sn", "8f", 0.2136, 0.1557, 0.143]], "relaxed_in": "r²SCAN", "starting_structure": "a measured one from the Crystallography Open Database"}, "values": {"barrier_in_all_three_directions_eV": 1.45, "hops_calculated_in_DFT": [{"between": "form A and form B", "atoms_move_by_Å": [2.77, 2.72], "saddle_above_the_lowest_form_eV": 1.17}, {"between": "form A and form A", "atoms_move_by_Å": [2.72, 2.72], "saddle_above_the_lowest_form_eV": 1.17}, {"between": "form A and form B", "atoms_move_by_Å": [2.67, 2.63], "saddle_above_the_lowest_form_eV": 1.2}, {"between": "form B and form B", "atoms_move_by_Å": [2.77, 2.77], "saddle_above_the_lowest_form_eV": 1.2}, {"between": "form A and form B", "atoms_move_by_Å": [2.77, 2.72], "saddle_above_the_lowest_form_eV": 1.27}, {"between": "form A and form A", "atoms_move_by_Å": [2.78, 2.67], "saddle_above_the_lowest_form_eV": 1.3}, {"between": "form A and form B", "atoms_move_by_Å": [2.78, 2.63], "saddle_above_the_lowest_form_eV": 1.35}, {"between": "form A and form B", "atoms_move_by_Å": [2.88, 2.81], "saddle_above_the_lowest_form_eV": 1.45}, {"between": "form A and form B", "atoms_move_by_Å": [2.81, 2.63], "saddle_above_the_lowest_form_eV": 1.46}, {"between": "form B and form B", "atoms_move_by_Å": [2.74, 2.68], "saddle_above_the_lowest_form_eV": 1.46}, {"between": "form B and form B", "atoms_move_by_Å": [2.84, 2.74], "saddle_above_the_lowest_form_eV": 1.49}, {"between": "form A and form B", "atoms_move_by_Å": [2.76, 2.68], "saddle_above_the_lowest_form_eV": 1.51}, {"between": "form B and form B", "atoms_move_by_Å": [2.84, 2.68], "saddle_above_the_lowest_form_eV": 1.54}, {"between": "form A and form A", "atoms_move_by_Å": [2.81, 2.67], "saddle_above_the_lowest_form_eV": 1.55}, {"between": "form A and form A", "atoms_move_by_Å": [2.86, 2.76], "saddle_above_the_lowest_form_eV": 1.56}, {"between": "form A and form B", "atoms_move_by_Å": [2.76, 2.74], "saddle_above_the_lowest_form_eV": 1.58}, {"between": "form A and form B", "atoms_move_by_Å": [2.86, 2.84], "saddle_above_the_lowest_form_eV": 1.64}], "energy_above_the_lowest_form_eV": {"form A": 0.0, "form B": 0.05}, "neighbours_of_the_atom_that_moves_farthest": {"at_the_limiting_saddle": "3 Sn at 2.44 Å and 3 Cu at 2.49 to 2.71 Å", "nearest_other_atom_there": "Cu at 3.19 Å", "nearest_Sn_there_had_they_not_moved": "1.98 to 2.21 Å", "nearest_Sn_when_it_is_on_its_lattice_site": "6 at 2.68 to 2.84 Å"}, "size_correction_in_the_barrier_eV": -0.02, "by_the_learned_potential_alone": {"barrier_in_all_three_directions_eV": 1.41, "energies_along_the_limiting_hop_without_size_correction_eV": [0.0, 0.69, 1.54, 1.3, 0.83, 0.6, 0.77, 1.23, 1.46, 0.62, 0.04], "limiting_hop_bows_by_Å": 0.2}}, "ground_state": {"method": "r²SCAN", "program": "dft", "energy_above_hull_meV_per_atom": 19, "magnetic_order": "none"}, "notes_on_the_results": {"notes": ["As the potential relaxes it, without DFT, the interstitial can rest in several forms. Form A is at (0.41, 0.16, 0.05), with 5 Sn at 2.57 to 2.64 Å and 6 Cu at 2.65 to 2.83 Å. Form B, which is 0.03 eV higher, is at (0.20, 0.17, 0.65), with 5 Sn at 2.55 to 2.72 Å and 6 Cu at 2.62 to 2.82 Å.", "For the lowest interstitial, the other form and 13 of the other saddles, DFT's energy is that of a structure which the potential relaxed and DFT didn't, since DFT's forces on it were already small.", "In the potential, and before any correction for the cell's size, the limiting hop has a resting place on the way, 0.95 eV below the saddle.", "On the potential's interstitial and saddle, r²SCAN found forces of 0.04 eV/Å (rms). Relaxing the saddle in r²SCAN moved atoms by up to 0.09 Å. That took 1 step for the saddle.", "The limiting hop has another hump, at 1.46 eV in the potential, which DFT didn't calculate, so the barrier may be higher.", "The easiest path, which crosses the crystal in the (1 0 −1) plane, takes 1.20 eV, by a calculation that rests partly on structures which only the potential relaxed.", "In the supercell the potential has 1.22 eV for the saddle that limits its own easiest path, and on the same structures, with no atom moved, a second potential, PET-OMat, has 1.18 eV.", "The search follows a limited number of forms and hops, and can miss a lower path. Of 48 candidate hops, 40 were followed to a saddle, and 10 of those proved to be several hops in a row."]}, "run_times": {"this_property": ["The learned potential PET-MAD, relaxations and nudged elastic bands for an interstitial's hops (67 atoms, at least 40 paths, minima and saddles relaxed again with 265 atoms): 99 min on 16 vCPUs (AMD EPYC).", "The learned potential PET-MAD, finite-difference Hessian to precondition DFT's steps, 19 runs (67 atoms): 44 to 62 s each on 4 vCPUs, summing to 16 min.", "r²SCAN single point, 23 runs (67 atoms, 48 k-points): 81 s to 4.8 min each on 16 vCPUs (AMD EPYC), summing to 69 min.", "Together these used 46 vCPU-hours."]}}